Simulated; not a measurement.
{"formula": "RbGaZrBr6", "space_group": "P-31c", "property": "orbital make-up of the electronic states", "method": {"name": "r²SCAN+rVV10, with Löwdin's projections of the states", "program": "our DFT code", "known_error": "In our tests on 61 crystals, our DFT code and VASP agreed within 0.05 eV on a centre and 1 point on a share nine times in ten, but another choice of orbitals often changes a share by 10 to 60% of itself, and typically moves a centre by 0.1 eV, or by 0.3 for an early metal's d and 0.7 for a metal's p."}, "notes": ["Our DFT code projects the states on free atoms' orbitals, made orthogonal by Löwdin's method, and our own script averages over energy, so counts and shares are approximate.", "A shell's centre is the mean energy of the middle 80% of its filled states, over all its element's atoms, and its marks are the means around their 10% and 90% points. Its count includes its share of the bonds, so a formally empty shell has one too.", "Energies are from the valence-band top, and states are counted down to −17 eV. A shell may have gaps between its marks, so its centre is a mean and needn't be a level. Weight in a distant band can pull a mark far out, and the centre too.", "The shares of the highest filled and the lowest empty state are means over any states that are degenerate with them. Those within 0.3 eV can differ, since a flatter band nearby can outweigh that state.", "The rest of the states lies in shells that aren't named, such as most elements' outer s, or in no orbital, as between the atoms. Most metals' empty p shells aren't projected on, so their neighbours' counts and shares take in part of that weight.", "These states are calculated without spin–orbit coupling, which would split Br 4p and Rb 4p.", "The remaining notes are on the crystal's structure and ground state.", "The gap of a halide in r²SCAN+rVV10 is typically 25 to 35% too narrow, by our tests."], "structure": {"cell": {"a": 7.534, "c": 13.378}, "sites": [["Rb", "2b", 0, 0, 0], ["Ga", "2c", "1/3", "2/3", 0.25], ["Zr", "2d", "2/3", "1/3", 0.25], ["Br", "12i", 0.039, 0.3915, 0.6359]], "relaxed_in": "r²SCAN+rVV10", "starting_structure": "a calculated one from the Alexandria database"}, "values": {"filled_shells": {"Rb 4p": {"electrons_per_atom": 6.0, "centre_eV": -10.02, "lower_mark_eV": -10.0, "upper_mark_eV": -10.0}, "Ga 4s": {"electrons_per_atom": 1.9, "centre_eV": -2.72, "lower_mark_eV": -4.8, "upper_mark_eV": 0.0}, "Ga 4p": {"electrons_per_atom": 0.9, "centre_eV": null, "lower_mark_eV": null, "upper_mark_eV": -1.7}, "Zr 4d": {"electrons_per_atom": 2.5, "centre_eV": null, "lower_mark_eV": null, "upper_mark_eV": -1.6}, "Br 4p": {"electrons_per_atom": 5.4, "centre_eV": -2.28, "lower_mark_eV": -3.6, "upper_mark_eV": -1.2}}, "shares_within_0.3_eV_of_the_valence_band_top_percent": {"Br 4p": 51, "Ga 4s": 39, "Zr 4d": 7, "the rest": 2}, "shares_within_0.3_eV_of_the_conduction_band_bottom_percent": {"Zr 4d": 77, "Br 4p": 16, "Ga 4p": 2, "Ga 4s": 1, "the rest": 4}, "shares_of_the_highest_filled_state_percent": {"Br 4p": 53, "Ga 4s": 39, "Zr 4d": 6, "the rest": 2}, "shares_of_the_lowest_empty_state_percent": {"Zr 4d": 79, "Br 4p": 13, "Ga 4p": 4, "the rest": 4}}, "ground_state": {"method": "r²SCAN+rVV10", "program": "our DFT code", "energy_above_hull_meV_per_atom": 70, "magnetic_order": "none"}, "notes_on_the_results": {"notes": ["Part of Ga 4p lies far down, among the s bands, which pull its lower mark down to −14.5 eV, and can pull its centre too, which comes out at −4.69 eV, so neither is given as a value.", "Part of Zr 4d lies far down, among the s bands, which pull its lower mark down to −10.2 eV, and can pull its centre too, which comes out at −3.37 eV, so neither is given as a value.", "The highest energy at which Rb 4p holds most of the states is −10.00 eV, and the next band begins 5.15 eV above that."]}, "run_times": {"this_property": ["Our DFT code, r²SCAN+rVV10 single point with density of states (18 atoms, 48 k-points, 405-point k-mesh for the density of states): 48 s on 16 vCPUs (Intel Xeon)."]}}